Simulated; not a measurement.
{"formula": "Sn3As2Te6", "space_group": "R-3m", "property": "band gap under pressure", "method": {"name": "r²SCAN+rVV10, from cells of slightly less and more volume with the shape and atoms relaxed, at 0 K", "program": "dft", "known_error": "In our tests of r²SCAN on nine mostly stiff crystals without moments, the gap's dE/d ln V was on average 1.0 eV from the measured one and its dE/dP 7 meV per GPa, though a soft crystal's error per GPa can be many times that."}, "notes": ["Its molecules, chains or layers are only weakly bound to one another, so the modulus, and any slope per GPa, is rough."], "caution": "Some of these results are doubtful; see the notes after them.", "structure": {"cell": {"a": 4.28, "c": 62.025}, "sites": [["Sn", "3a", 0, 0, 0], ["Sn", "6c", 0, 0, 0.2711], ["As", "6c", 0, 0, 0.4547], ["Te", "6c", 0, 0, 0.0923], ["Te", "6c", 0, 0, 0.1886], ["Te", "6c", 0, 0, 0.3642]], "relaxed_in": "r²SCAN+rVV10", "starting_structure": "a guess, made by putting other elements into another crystal's structure, and relaxing or resizing it with learned potentials"}, "values": {"gap_slope_with_pressure_meV_per_GPa": null, "gap_slope_with_log_volume_eV": null, "least_direct_gap_slope_with_log_volume_eV": null, "hydrostatic_bulk_modulus_GPa": 39.8}, "ground_state": {"method": "r²SCAN+rVV10", "program": "dft", "energy_above_hull_meV_per_atom": 34, "band_gap_eV": 0.06, "band_gap_with_spin_orbit_eV": 0.0, "magnetic_order": "none"}, "notes_on_the_results": {"notes": ["With 1% less and more volume (steps of 0.01 in ln V), and the shape and atoms relaxed, the pressure changes by +0.42 and −0.38 GPa, which is a bulk modulus of 39.8 GPa. Each 1% of volume changes a by 0.20% and c by 0.59%.", "The r²SCAN+rVV10 gap falls under 0.05 eV, which counts as none, when squeezed, so no slope is given. From the squeezed cell to the stretched one, the conduction bands begin 0.013, 0.059 and 0.106 eV above the top of the valence bands.", "Spin–orbit coupling closes the gap in r²SCAN+rVV10, so these values, which leave it out, may be far off.", "The remaining notes are on the crystal's structure and ground state.", "In r²SCAN+rVV10, a gap as narrow as this crystal's is often half the real one, or less.", "Spin–orbit coupling takes the ground state's density of states at the Fermi level from 0.00 to 0.03 per eV per atom."]}, "run_times": {"this_property": ["r²SCAN+rVV10 relaxation in a fixed cell, 7 runs (11 atoms, 169 k-points): from 4 s (1 step) to 23 s (5 steps) on 16 vCPUs, summing to 86 s.", "r²SCAN+rVV10 single point with band energies, 3 runs (11 atoms, 100 k-points, bands at 52 k-points): 7 to 12 s each on 16 vCPUs, summing to 27 s.", "Together these used 30 vCPU-minutes."]}}